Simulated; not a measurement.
{"formula": "Tl2HgPdF6", "space_group": "Fm-3m", "property": "effective masses", "method": {"name": "r²SCAN without spin–orbit coupling or phonons, as the bare bands' conductivity masses, averaged over each edge's carriers at 300 K", "program": "The DFT code and BoltzTraP2 26.3.1", "known_error": "We have no test on magnets, whose masses depend strongly on the functional."}, "notes": ["The distance to the next band is the least at one k-point, among the states within 0.1 eV of the edge.", "The masses are averaged over magnetic domains.", "Spin–orbit coupling on its heavy atoms can change the masses markedly.", "The moments are held in their order, which a real crystal may have lost at 300 K. Another order, even of nearly the same energy, can halve or double a heavy mass.", "The remaining notes are on the crystal's structure and ground state.", "r²SCAN can choose the wrong magnetic order, or give one to a crystal that really has none."], "caution": "Some of these results are doubtful; see the notes after them.", "values": {"electron_mass_mₑ": 0.68, "electron_density_of_states_mass_mₑ": 0.64, "effective_density_of_conduction_states_at_300_K_per_cm3": 1.3e+19, "distance_to_the_next_conduction_band_of_its_spin_eV": 0.88, "hole_mass_mₑ": 1.0, "hole_density_of_states_mass_mₑ": 2.2, "effective_density_of_valence_states_at_300_K_per_cm3": 8.1e+19, "distance_to_the_next_valence_band_of_its_spin_eV": 0.74}, "structure": {"cell": {"a": 8.831}, "sites": [["Tl", "8c", 0.25, 0.25, 0.25], ["Hg", "4a", 0, 0, 0], ["Pd", "4b", 0.5, 0.5, 0.5], ["F", "24e", 0.2573, 0, 0]], "relaxed_in": "r²SCAN", "starting_structure": "a calculated one from the Open Quantum Materials Database"}, "ground_state": {"method": "r²SCAN", "program": "dft", "energy_above_hull_meV_per_atom": 37, "magnetic_order": "antiferromagnetic"}, "notes_on_the_results": {"notes": ["The gap of these bands, 0.72 eV, is well under HSE06's, 2.18, so their edges may be other states than the real ones, or have other shapes.", "The magnetic cell is twice as large as the crystal's primitive cell. That folds the bands, so the next band can be the same one, brought from another wavevector.", "The remaining notes are on the crystal's structure and ground state.", "In its magnetic order, a distortion strains the crystal by up to 0.5%, which is averaged out in the structure that is given.", "Without a U, the gap in r²SCAN of a compound with moments on an open d shell can be several times too narrow."]}, "run_times": {"this_property": ["r²SCAN single point with band energies, 6 runs (20 atoms, 108 k-points, spin-polarised): from 6 s (bands at 1 k-point) to 65 s (bands at 320 k-points) on 16 vCPUs (Intel Xeon), summing to 3.3 min.", "BoltzTraP2, band interpolation and Boltzmann transport (20 atoms, 4 bands, 248 irreducible k-points): 2 s on 4 vCPUs (Intel Xeon).", "Together these used 53 vCPU-minutes."]}}